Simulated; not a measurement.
{"formula": "KPbVO4", "space_group": "Pnma", "property": "infrared spectrum", "method": {"name": "r²SCAN, from the harmonic vibrations at Γ and the Born charges", "program": "dft", "known_error": "In our tests of r²SCAN on 200 measured infrared and Raman lines of 41 crystals, half of the frequencies were within 1.6% and nine in ten within 7%, soft ones worst, but no intensity was compared with a measurement."}, "notes": ["By symmetry, the optical modes are 13Ag + 8B1g + 13B2g + 8B3g, seen in Raman spectra alone; 12B1u + 7B2u + 12B3u, seen in infrared spectra alone; and 8Au, seen in neither.", "Only a few kinds of bond are examined in naming a mode's motion, so it may also stretch others.", "The lines are at their harmonic, transverse frequencies, and a negative one is imaginary. Stability away from Γ wasn't calculated. Intensities are areas, averaged over directions and for a mole of the formula as it's written. A relative one has the largest as 100, and is null where symmetry forbids the line. Brackets give the direction of the field that is absorbed. Only the main shares of the kinetic energy are given.", "The values leave out spin–orbit coupling.", "The remaining notes are on the crystal's structure and ground state.", "In a chromate or an alkali metal's vanadate, the gap in r²SCAN can be too wide, as four were by 15 to 23% in our tests.", "With spin–orbit coupling a gap in r²SCAN is usually too narrow, so it needn't be nearer the real one than the gap without."], "caution": "Some of these results are doubtful; see the notes after them.", "values": {"infrared_active_lines": 31, "strongest_line_cm-1": null, "as_calculated_for_the_unstable_structure": {"strongest_line_cm-1": 765, "its_intensity_km_per_mol": 2049, "total_intensity_km_per_mol": 6271, "highest_polar_longitudinal_frequency_cm-1": 918, "lines": [{"frequency_cm-1": -24, "symmetry": "Au", "relative_intensity": null, "raman_active": false, "kinetic_energy": "Pb 55%, O 32%"}, {"frequency_cm-1": 31, "symmetry": "B3g", "relative_intensity": null, "raman_active": true, "kinetic_energy": "Pb 78%, O 18%"}, {"frequency_cm-1": 35, "symmetry": "Ag", "relative_intensity": null, "raman_active": true, "kinetic_energy": "Pb 70%, O 18%"}, {"frequency_cm-1": 40, "symmetry": "B2u (∥ b)", "relative_intensity": 5, "raman_active": false, "kinetic_energy": "O 82%", "motion": "turns VO₄ groups"}, {"frequency_cm-1": 53, "symmetry": "B1u (∥ c)", "relative_intensity": 0, "raman_active": false, "kinetic_energy": "O 49%, K 22%, V 21%"}, {"frequency_cm-1": 55, "symmetry": "B1g", "relative_intensity": null, "raman_active": true, "kinetic_energy": "Pb 49%, O 34%"}, {"frequency_cm-1": 57, "symmetry": "B2g", "relative_intensity": null, "raman_active": true, "kinetic_energy": "Pb 41%, O 35%"}, {"frequency_cm-1": 60, "symmetry": "B1g", "relative_intensity": null, "raman_active": true, "kinetic_energy": "Pb 44%, O 32%, V 21%"}, {"frequency_cm-1": 64, "symmetry": "B3g", "relative_intensity": null, "raman_active": true, "kinetic_energy": "O 84%", "motion": "turns VO₄ groups"}, {"frequency_cm-1": 69, "symmetry": "Ag", "relative_intensity": null, "raman_active": true, "kinetic_energy": "Pb 86%"}, {"frequency_cm-1": 69, "symmetry": "B3u (∥ a)", "relative_intensity": 0, "raman_active": false, "kinetic_energy": "Pb 91%"}, {"frequency_cm-1": 85, "symmetry": "B2g", "relative_intensity": null, "raman_active": true, "kinetic_energy": "Pb 59%, K 19%, O 15%"}, {"frequency_cm-1": 86, "symmetry": "Au", "relative_intensity": null, "raman_active": false, "kinetic_energy": "O 82%, Pb 15%", "motion": "turns VO₄ groups"}, {"frequency_cm-1": 89, "symmetry": "B3u (∥ a)", "relative_intensity": 4, "raman_active": false, "kinetic_energy": "Pb 35%, O 24%, K 21%"}, {"frequency_cm-1": 90, "symmetry": "Ag", "relative_intensity": null, "raman_active": true, "kinetic_energy": "K 28%, Pb 26%, O 24%"}, {"frequency_cm-1": 91, "symmetry": "B2g", "relative_intensity": null, "raman_active": true, "kinetic_energy": "Pb 60%, O 21%, K 17%"}, {"frequency_cm-1": 97, "symmetry": "Au", "relative_intensity": null, "raman_active": false, "kinetic_energy": "O 31%, K 29%, Pb 27%"}, {"frequency_cm-1": 97, "symmetry": "B1u (∥ c)", "relative_intensity": 3, "raman_active": false, "kinetic_energy": "Pb 65%, O 16%"}, {"frequency_cm-1": 103, "symmetry": "B1g", "relative_intensity": null, "raman_active": true, "kinetic_energy": "O 80%, K 15%", "motion": "turns VO₄ groups"}, {"frequency_cm-1": 108, "symmetry": "B2u (∥ b)", "relative_intensity": 3, "raman_active": false, "kinetic_energy": "O 62%, Pb 22%"}, {"frequency_cm-1": 110, "symmetry": "B3g", "relative_intensity": null, "raman_active": true, "kinetic_energy": "O 60%, K 16%, V 16%"}, {"frequency_cm-1": 110, "symmetry": "Ag", "relative_intensity": null, "raman_active": true, "kinetic_energy": "O 42%, K 37%"}, {"frequency_cm-1": 116, "symmetry": "Ag", "relative_intensity": null, "raman_active": true, "kinetic_energy": "K 55%, O 42%"}, {"frequency_cm-1": 117, "symmetry": "B1u (∥ c)", "relative_intensity": 1, "raman_active": false, "kinetic_energy": "K 54%, Pb 32%"}, {"frequency_cm-1": 117, "symmetry": "B3u (∥ a)", "relative_intensity": 0, "raman_active": false, "kinetic_energy": "O 77%", "motion": "turns VO₄ groups"}, {"frequency_cm-1": 126, "symmetry": "B3u (∥ a)", "relative_intensity": 2, "raman_active": false, "kinetic_energy": "K 75%, O 19%"}, {"frequency_cm-1": 126, "symmetry": "B2g", "relative_intensity": null, "raman_active": true, "kinetic_energy": "K 80%"}, {"frequency_cm-1": 136, "symmetry": "B2g", "relative_intensity": null, "raman_active": true, "kinetic_energy": "O 36%, K 32%, V 28%", "motion": "shifts VO₄ groups"}, {"frequency_cm-1": 138, "symmetry": "B1u (∥ c)", "relative_intensity": 9, "raman_active": false, "kinetic_energy": "K 59%, O 26%"}, {"frequency_cm-1": 139, "symmetry": "B3g", "relative_intensity": null, "raman_active": true, "kinetic_energy": "K 54%, O 44%"}, {"frequency_cm-1": 139, "symmetry": "B3u (∥ a)", "relative_intensity": 7, "raman_active": false, "kinetic_energy": "K 75%"}, {"frequency_cm-1": 139, "symmetry": "Ag", "relative_intensity": null, "raman_active": true, "kinetic_energy": "K 59%, O 26%"}, {"frequency_cm-1": 144, "symmetry": "B2u (∥ b)", "relative_intensity": 0, "raman_active": false, "kinetic_energy": "K 50%, O 43%"}, {"frequency_cm-1": 149, "symmetry": "B1u (∥ c)", "relative_intensity": 0, "raman_active": false, "kinetic_energy": "K 39%, O 29%, Pb 27%"}, {"frequency_cm-1": 150, "symmetry": "B1g", "relative_intensity": null, "raman_active": true, "kinetic_energy": "K 49%, O 49%"}, {"frequency_cm-1": 151, "symmetry": "B2g", "relative_intensity": null, "raman_active": true, "kinetic_energy": "K 40%, O 29%, Pb 26%"}, {"frequency_cm-1": 154, "symmetry": "B2u (∥ b)", "relative_intensity": 9, "raman_active": false, "kinetic_energy": "O 60%, K 30%"}, {"frequency_cm-1": 154, "symmetry": "Au", "relative_intensity": null, "raman_active": false, "kinetic_energy": "K 63%, O 30%"}, {"frequency_cm-1": 163, "symmetry": "B1g", "relative_intensity": null, "raman_active": true, "kinetic_energy": "O 69%, K 22%"}, {"frequency_cm-1": 168, "symmetry": "B3g", "relative_intensity": null, "raman_active": true, "kinetic_energy": "O 55%, K 23%, V 15%"}, {"frequency_cm-1": 178, "symmetry": "Au", "relative_intensity": null, "raman_active": false, "kinetic_energy": "O 89%", "motion": "turns VO₄ groups"}, {"frequency_cm-1": 185, "symmetry": "Ag", "relative_intensity": null, "raman_active": true, "kinetic_energy": "O 57%, V 27%", "motion": "shifts VO₄ groups"}, {"frequency_cm-1": 211, "symmetry": "B1u (∥ c)", "relative_intensity": 8, "raman_active": false, "kinetic_energy": "O 70%, V 23%"}, {"frequency_cm-1": 222, "symmetry": "B3u (∥ a)", "relative_intensity": 4, "raman_active": false, "kinetic_energy": "O 57%, V 35%", "motion": "shifts VO₄ groups"}, {"frequency_cm-1": 237, "symmetry": "B2g", "relative_intensity": null, "raman_active": true, "kinetic_energy": "O 53%, V 40%", "motion": "shifts VO₄ groups"}, {"frequency_cm-1": 290, "symmetry": "Au", "relative_intensity": null, "raman_active": false, "kinetic_energy": "O 99%", "motion": "bends VO₄ groups"}, {"frequency_cm-1": 301, "symmetry": "B2u (∥ b)", "relative_intensity": 0, "raman_active": false, "kinetic_energy": "O 100%", "motion": "bends VO₄ groups"}, {"frequency_cm-1": 303, "symmetry": "B1g", "relative_intensity": null, "raman_active": true, "kinetic_energy": "O 100%", "motion": "bends VO₄ groups"}, {"frequency_cm-1": 312, "symmetry": "B3g", "relative_intensity": null, "raman_active": true, "kinetic_energy": "O 98%", "motion": "bends VO₄ groups"}, {"frequency_cm-1": 319, "symmetry": "Ag", "relative_intensity": null, "raman_active": true, "kinetic_energy": "O 96%", "motion": "bends VO₄ groups"}, {"frequency_cm-1": 323, "symmetry": "B3u (∥ a)", "relative_intensity": 0, "raman_active": false, "kinetic_energy": "O 95%", "motion": "bends VO₄ groups"}, {"frequency_cm-1": 335, "symmetry": "B2g", "relative_intensity": null, "raman_active": true, "kinetic_energy": "O 95%", "motion": "bends VO₄ groups"}, {"frequency_cm-1": 346, "symmetry": "B1u (∥ c)", "relative_intensity": 0, "raman_active": false, "kinetic_energy": "O 78%, V 22%", "motion": "bends VO₄ groups"}, {"frequency_cm-1": 349, "symmetry": "B3u (∥ a)", "relative_intensity": 2, "raman_active": false, "kinetic_energy": "O 79%, V 20%", "motion": "bends VO₄ groups"}, {"frequency_cm-1": 350, "symmetry": "B1u (∥ c)", "relative_intensity": 0, "raman_active": false, "kinetic_energy": "O 90%", "motion": "bends VO₄ groups"}, {"frequency_cm-1": 352, "symmetry": "Au", "relative_intensity": null, "raman_active": false, "kinetic_energy": "O 73%, V 27%", "motion": "bends VO₄ groups"}, {"frequency_cm-1": 359, "symmetry": "B3g", "relative_intensity": null, "raman_active": true, "kinetic_energy": "O 76%, V 24%", "motion": "bends VO₄ groups"}, {"frequency_cm-1": 359, "symmetry": "B2u (∥ b)", "relative_intensity": 0, "raman_active": false, "kinetic_energy": "O 73%, V 27%", "motion": "bends VO₄ groups"}, {"frequency_cm-1": 365, "symmetry": "B1g", "relative_intensity": null, "raman_active": true, "kinetic_energy": "O 75%, V 24%", "motion": "bends VO₄ groups"}, {"frequency_cm-1": 367, "symmetry": "Ag", "relative_intensity": null, "raman_active": true, "kinetic_energy": "O 79%, V 20%", "motion": "bends VO₄ groups"}, {"frequency_cm-1": 369, "symmetry": "B2g", "relative_intensity": null, "raman_active": true, "kinetic_energy": "O 83%, V 16%", "motion": "bends VO₄ groups"}, {"frequency_cm-1": 374, "symmetry": "B3u (∥ a)", "relative_intensity": 2, "raman_active": false, "kinetic_energy": "O 77%, V 23%", "motion": "bends VO₄ groups"}, {"frequency_cm-1": 379, "symmetry": "Ag", "relative_intensity": null, "raman_active": true, "kinetic_energy": "O 82%, V 17%", "motion": "bends VO₄ groups"}, {"frequency_cm-1": 397, "symmetry": "B1u (∥ c)", "relative_intensity": 0, "raman_active": false, "kinetic_energy": "O 88%", "motion": "bends VO₄ groups"}, {"frequency_cm-1": 397, "symmetry": "B2g", "relative_intensity": null, "raman_active": true, "kinetic_energy": "O 92%", "motion": "bends VO₄ groups"}, {"frequency_cm-1": 721, "symmetry": "B1u (∥ c)", "relative_intensity": 82, "raman_active": false, "kinetic_energy": "O 63%, V 37%", "motion": "stretches V–O antisymmetrically"}, {"frequency_cm-1": 727, "symmetry": "B2g", "relative_intensity": null, "raman_active": true, "kinetic_energy": "O 63%, V 37%", "motion": "stretches V–O antisymmetrically"}, {"frequency_cm-1": 743, "symmetry": "Ag", "relative_intensity": null, "raman_active": true, "kinetic_energy": "O 65%, V 35%", "motion": "stretches V–O antisymmetrically"}, {"frequency_cm-1": 765, "symmetry": "B2u (∥ b)", "relative_intensity": 100, "raman_active": false, "kinetic_energy": "O 62%, V 38%", "motion": "stretches V–O antisymmetrically"}, {"frequency_cm-1": 768, "symmetry": "B1g", "relative_intensity": null, "raman_active": true, "kinetic_energy": "O 62%, V 38%", "motion": "stretches V–O antisymmetrically"}, {"frequency_cm-1": 775, "symmetry": "Au", "relative_intensity": null, "raman_active": false, "kinetic_energy": "O 63%, V 37%", "motion": "stretches V–O antisymmetrically"}, {"frequency_cm-1": 779, "symmetry": "B3g", "relative_intensity": null, "raman_active": true, "kinetic_energy": "O 63%, V 37%", "motion": "stretches V–O antisymmetrically"}, {"frequency_cm-1": 814, "symmetry": "B3u (∥ a)", "relative_intensity": 21, "raman_active": false, "kinetic_energy": "O 81%, V 19%", "motion": "stretches V–O"}, {"frequency_cm-1": 834, "symmetry": "Ag", "relative_intensity": null, "raman_active": true, "kinetic_energy": "O 77%, V 23%", "motion": "stretches V–O"}, {"frequency_cm-1": 847, "symmetry": "B3u (∥ a)", "relative_intensity": 32, "raman_active": false, "kinetic_energy": "O 71%, V 29%", "motion": "stretches V–O antisymmetrically"}, {"frequency_cm-1": 849, "symmetry": "B1u (∥ c)", "relative_intensity": 8, "raman_active": false, "kinetic_energy": "O 82%, V 18%", "motion": "stretches V–O"}, {"frequency_cm-1": 869, "symmetry": "B2g", "relative_intensity": null, "raman_active": true, "kinetic_energy": "O 96%", "motion": "stretches V–O"}, {"frequency_cm-1": 880, "symmetry": "Ag", "relative_intensity": null, "raman_active": true, "kinetic_energy": "O 87%", "motion": "stretches V–O"}, {"frequency_cm-1": 887, "symmetry": "B1u (∥ c)", "relative_intensity": 2, "raman_active": false, "kinetic_energy": "O 83%, V 17%", "motion": "stretches V–O"}, {"frequency_cm-1": 896, "symmetry": "B2g", "relative_intensity": null, "raman_active": true, "kinetic_energy": "O 69%, V 31%", "motion": "stretches V–O antisymmetrically"}, {"frequency_cm-1": 899, "symmetry": "B3u (∥ a)", "relative_intensity": 0, "raman_active": false, "kinetic_energy": "O 84%, V 16%", "motion": "stretches V–O"}]}}, "structure": {"cell": {"a": 7.733, "b": 5.769, "c": 10.105}, "sites": [["K", "4c", 0.1839, 0.25, 0.0951], ["Pb", "4c", 0.0114, 0.25, 0.7178], ["V", "4c", 0.2502, 0.25, 0.4222], ["O", "4c", 0.0386, 0.25, 0.3859], ["O", "4c", 0.2764, 0.25, 0.5936], ["O", "8d", 0.1538, 0.5066, 0.8581]], "relaxed_in": "r²SCAN", "starting_structure": "a calculated one from the Materials Project"}, "ground_state": {"method": "r²SCAN", "program": "dft", "energy_above_hull_meV_per_atom": 0, "magnetic_order": "none"}, "notes_on_the_results": {"notes": ["The second strongest line, at 721 cm⁻¹, is 82% as strong as the strongest, so a small error could make them change places. No line or strength counts as a value, since the structure is unstable.", "The Born charges, as means over directions and each element's atoms, are 1.24 for K, 3.58 for Pb, 3.71 for V and −2.13 for O. A line's dipole needn't follow from the mean Born charges, since their principal values run from −4.74 to −0.83 for O.", "An imaginary frequency means that in r²SCAN the crystal would distort along that vibration. Moving the atoms along the vibration at 24i cm⁻¹ would lower the space group to P2_12_12_1.", "The polar mode at 40 cm⁻¹ is so soft that a small error in the forces would move it far."]}, "run_times": {"this_property": ["r²SCAN DFPT Γ-point phonons, permittivity and Born charges with their ground state (28 atoms, 24 k-points, further k-points of its own for the field's response): 84 s on 16 vCPUs (AMD EPYC)."]}}